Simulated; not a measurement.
{"formula": "RuS2", "space_group": "Pa-3", "property": "an insulator's quasiparticle gap, as photoemission measures it", "method": {"name": "G₀W₀, starting from the crystal as relaxed in r²SCAN", "program": "dft", "settings": {"start": "PBE"}, "as_run": ["G₀W₀ from PBE, by the DFT code, on the structure that r²SCAN relaxed in the DFT code, with the screening's full dependence on frequency and without spin–orbit coupling or phonons."], "by_quantity": ["band gap, least direct gap: G₀W₀ from PBE"], "in_general": "One step of many-body perturbation theory corrects a starting functional's band edges for screened exchange and correlation. Excitons, phonons and spin–orbit coupling, which usually lower absorption edges, are left out. Started from r²SCAN it averaged 0.1 eV above 24 simple solids' measured gaps, and started from HSE06 0.3, scattering by 0.2. Those tests extrapolated the basis, where this calculation takes the DFT code's correction for it, and their errors needn't hold where compact d or f levels form a band edge. The DFT code calculates the quasiparticle levels. Our own scripts extrapolate them in k-points, apply the DFT code's correction for the incomplete basis, interpolate the corrections onto the crystal's denser bands, and for heavy atoms may estimate spin–orbit coupling from its effect in r²SCAN.", "caveats": ["One step of GW depends on its start. From PBE it usually leaves gaps too narrow, most with shallow filled d levels, or where it more than doubles PBE's gap."]}, "notes": ["G₀W₀ from PBE, by the DFT code, on the structure that r²SCAN relaxed in the DFT code, with the screening's full dependence on frequency and without spin–orbit coupling or phonons."], "caution": "Some of these results are doubtful; see the notes after them.", "structure": {"cell": {"a": 5.632}, "sites": [["Ru", "4a", 0, 0, 0], ["S", "8c", 0.3878, 0.3878, 0.3878]], "relaxed_in": "r²SCAN", "starting_structure": "a measured one from the Crystallography Open Database"}, "values": {"band_gap_by_G₀W₀_from_PBE_in_eV": 1.11, "least_direct_gap_by_G₀W₀_from_PBE_in_eV": 1.34, "excess_of_the_least_direct_gap_over_the_band_gap_by_G₀W₀_from_PBE_in_eV": 0.22}, "notes_on_the_results": {"notes": ["Band gap by G₀W₀: 1.11 eV, indirect, from a point near k = (0.45, 0, 0) to Γ. The least direct gap is 1.34 eV, at Γ. Here k is in the reciprocal axes of the conventional cell.", "In PBE, G₀W₀'s two edge states lie 0.68 eV apart. With bare exact exchange in place of PBE's exchange and correlation they would lie 6.9 eV apart, so screening takes back 5.8 eV. The quasiparticles' weights Z are 0.73 at the top and 0.78 at the bottom.", "Convergence: 54 k-points, with the screening and the empty bands cut off at 100 eV, give an unconverged 0.70 eV between the final edge states. Extrapolating the mesh, from 32 and 54 points, changes that by +0.04 eV. The DFT code's own correction for the incomplete basis, taken from two further runs on that finer mesh, one without it and one with it and with the program's own choice of bands and screening cutoff, changes those states' separation by +0.37 eV. An edge lies between the mesh's points, where the correction is interpolated. The numerical error is about ±0.25 eV, mostly from the basis. That error's share from the basis isn't measured for this crystal, but is taken as 40% of the correction, and at least 0.25 eV.", "The compact d levels of Ru converge very slowly with the basis in GW, so where they form a band edge, the gap rests on the DFT code's correction for that basis, and may be off by a few tenths of an eV. But its accuracy isn't established for Ru, where the error may be larger. Spin–orbit coupling changes r²SCAN's gap by under 0.02 eV."], "on_the_method": {"caveats": ["The compact d levels of Ru converge very slowly with the basis in GW, so where they form a band edge, the gap rests on the DFT code's correction for that basis, and may be off by a few tenths of an eV. But its accuracy isn't established for Ru, where the error may be larger.", "An edge lies between the mesh's points, where the correction is interpolated. The numerical error is about ±0.25 eV, mostly from the basis. That error's share from the basis isn't measured for this crystal, but is taken as 40% of the correction, and at least 0.25 eV."], "uncertainty_of_the_calculation": {"band gap": "0.25 eV"}}}, "run_times": {"this_calculation": ["G₀W₀@PBE quasiparticle energies with their ground state, 2 runs (12 atoms, 462 bands, 100 eV screening cutoff): 1.8 min (32 k-points) and 2.9 min (54 k-points) on 4 vCPUs (AMD EPYC).", "G₀W₀@PBE quasiparticle energies without the basis correction, with their ground state (12 atoms, 54 k-points, 462 bands, 100 eV screening cutoff): 50 s on 4 vCPUs (Intel Xeon).", "G₀W₀@PBE quasiparticle energies with the basis correction, with their ground state (12 atoms, 54 k-points, 297 bands, 100 eV screening cutoff): 52 s on 4 vCPUs (Intel Xeon).", "r²SCAN single point with band energies, 2 runs (12 atoms, 128 k-points): 3 s (bands at 8 k-points) and 3 s (bands at 2 k-points) on 4 vCPUs (AMD EPYC).", "r²SCAN+SOC single point with band energies (12 atoms, 5×5×5 k-mesh, with a search for the band edges over many further k-points): 61 s on 16 vCPUs (AMD EPYC).", "Together these used 42 vCPU-minutes."]}}